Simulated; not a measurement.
{"formula": "Cd7ZnTe8", "space_group": "F-43m", "property": "point defect", "of": {"defect": "Al on Zn's site"}, "method": {"name": "r²SCAN+rVV10 supercell at one k-point, searched from several starting structures in PBEsol, corrected for its size, and set against HSE06's band edges", "program": "VASP 6.6.1, with our DFT code for the band edges and the permittivity, and pydefect 0.10.1 for the correction", "known_error": "Twenty donors' levels were 0.15 eV from measured ones on average, but the seven deeper than 0.1 eV were 0.4 off and the worst 1.4; formation energies were 0.5 eV off for Schottky and Frenkel pairs, nearly all in halides, and a like calculation of neutral oxygen vacancies was 0.8 eV off."}, "notes": ["Charges from +1 to −1 were calculated, in a supercell of 64 atoms whose images lie 12.9 Å apart. There, at one mean-value k-point, away from Γ, VASP relaxed eight defect structures with PBEsol, and then, with r²SCAN+rVV10, the best at each charge that the defect held. A relaxation stops, often at its first step in the second functional, once it is predicted to gain under 4 meV more in the first or 8 meV in the second, and that gain is counted. One that runs out of steps may have up to 50 meV left. The size correction (after Kumagai and Oba) uses a static permittivity of 10.5.", "A DX centre isn't ruled out, since the search has missed that deep state of charge −1 in other such donors. Only the nearest neighbours are listed, so longer bonds may be left out.", "The remaining notes are on the crystal's structure and ground state.", "Without spin–orbit coupling, a narrow gap in r²SCAN+rVV10 of a compound of Sb, Te, Hg or Tl can be too wide as well as too narrow.", "With spin–orbit coupling a gap in r²SCAN+rVV10 is usually too narrow, so it needn't be nearer the real one than the gap without."], "caution": "The crystal's structure or ground state is in some doubt; see the notes after the results.", "structure": {"cell": {"a": 12.924}, "sites": [["Cd", "4a", 0, 0, 0], ["Cd", "24g", 0.0015, 0.25, 0.25], ["Zn", "4b", 0.5, 0.5, 0.5], ["Te", "16e", 0.3804, 0.3804, 0.3804], ["Te", "16e", 0.8749, 0.8749, 0.8749]], "relaxed_in": "r²SCAN+rVV10", "starting_structure": "an ordered model of a disordered alloy, made by putting other elements into a structure from the Materials Project or the Crystallography Open Database and relaxing it with the learned potential PET-OMat"}, "values": {"host_band_gap_eV": 1.61, "stable_charges": [1, 0], "transition_levels": [{"charges": "+1/0", "above_valence_band_eV": 1.59, "below_conduction_band_eV": 0.01, "kind": "shallow donor"}], "formation_energy_with_fermi_level_at_valence_band_top_eV": {"+1": -0.9, "0": 0.69}, "formation_energy_with_fermi_level_in_mid_gap_eV": -0.1, "growth_for_these_energies": {"favours_the_defect": "most", "chemical_potentials_from_elements_at_0_K_eV": {"Al": 0.0, "Zn": -0.12}, "in_equilibrium_with": ["the phases into which the crystal would decompose, in its place", "elemental Al", "solid CdTe from the Materials Project", "solid CdAl₂Te₄ from the Materials Project"]}}, "ground_state": {"method": "r²SCAN+rVV10", "program": "our DFT code", "energy_above_hull_meV_per_atom": 7, "magnetic_order": "none"}, "notes_on_the_results": {"notes": ["Aligned by the mean electrostatic potential, HSE06's valence-band top lies 0.22 eV below r²SCAN+rVV10's, and its conduction-band bottom 0.20 eV above r²SCAN+rVV10's, whose gap is 1.18 eV with the supercell's settings. These values leave out spin–orbit coupling, which narrows the ground state's gap by 0.26 eV. Unless it is said below, a deep level stays put while those edges move, so its depth changes by that edge's shift.", "The level (+1/0) is shallow: no deeper state of its electron was found by a search that began in PBEsol, and a hydrogen-like model with a calculated band mass of 0.11 free-electron masses binds it by roughly 0.014 eV.", "At a charge of +1, it has 4 Te at 2.67 Å, where Zn had 4 Te at 2.68 Å.", "These energies put the crystal 7 meV per atom above its competing phases of other formulas, which is within the functional's error, so it is taken as level with them, which narrows the chemical potentials' range or fixes them.", "With the Fermi level less than 0.90 eV above the valence-band top its energy is below zero, so it would form until it had pushed the Fermi level back.", "The remaining notes are on the crystal's structure and ground state.", "The ground state's band edges weren't searched for again with spin–orbit coupling, so its gap with that may be too wide."]}, "run_times": {"this_property": ["Our DFT code, r²SCAN single point, 2 runs (16 atoms): 9 s (16 k-points) and 15 s (4×4×4 k-mesh) on 4 vCPUs (AMD EPYC).", "Our DFT code, r²SCAN single point with band energies, 3 runs (16 atoms): from 8 s (16 k-points, bands at 2 k-points) to 26 s (16 k-points, bands at 22 k-points) on 4 vCPUs (AMD EPYC), summing to 53 s.", "Our DFT code, HSE06 single point (16 atoms, 3×3×3 k-mesh): 67 s on 16 vCPUs (AMD EPYC).", "Our DFT code, r²SCAN DFPT Γ-point phonons, permittivity and Born charges with their ground state (16 atoms, 4×4×4 k-mesh, 4×4×4 k-mesh for the density and further k-points of its own for the field's response): 3.0 min on 16 vCPUs (AMD EPYC).", "pydefect, finite-size charge corrections, 7 runs: 2 to 3 s each on 4 vCPUs (AMD EPYC), summing to 15 s.", "Its runs, timed or not, include those on the perfect crystal, and any on an element, but not those behind its hull of competing phases."]}}